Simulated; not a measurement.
{"formula": "NaCuSe3", "space_group": "C2/c", "property": "electric field gradients and quadrupole couplings", "method": {"name": "r²SCAN", "program": "dft", "known_error": "In our tests on 74 crystals, 83 quadrupole couplings of various elements lay typically 10% from the measured ones, and within 25% four times in five, though small ones can be far off."}, "notes": ["The gradients are for atoms at rest. Vzz is the tensor's principal value of largest size. A coupling is the size of eQVzz/h, for the isotope's tabulated quadrupole moment Q (Stone, IAEA, INDC(NDS)-0833, 2021). A site's number counts its element's sites in the structure's order."], "caution": "Some of these results are doubtful; see the notes after them.", "values": {"sites": {"Na": {"Vzz_1e21_V_per_m2": 0.43, "asymmetry": 0.77, "isotope": "23Na", "quadrupole_coupling_size_MHz": 1.09, "highest_NQR_line_MHz": 0.597}, "Cu": {"Vzz_1e21_V_per_m2": 4.48, "asymmetry": 0.31, "Vzz_axis": "at 17° to its shortest bond (to Se)", "isotope": "63Cu", "quadrupole_coupling_size_MHz": 23.8, "highest_NQR_line_MHz": 12.1}, "Se1": {"Vzz_1e21_V_per_m2": 50.2, "asymmetry": 0.91}, "Se2": {"Vzz_1e21_V_per_m2": 37.4, "asymmetry": 0.75}}}, "structure": {"cell": {"a": 7.869, "b": 8.69, "c": 7.282, "beta": 109.31}, "sites": [["Na", "4e", 0, 0.2184, 0.25], ["Cu", "4e", 0, 0.5648, 0.25], ["Se", "4e", 0, 0.8534, 0.25], ["Se", "8f", 0.1998, 0.4805, 0.0787]], "relaxed_in": "r²SCAN", "starting_structure": "a calculated one from the Alexandria database"}, "ground_state": {"method": "r²SCAN", "program": "dft", "energy_above_hull_meV_per_atom": 78, "magnetic_order": "none"}, "notes_on_the_results": {"notes": ["By Löwdin's projections, Cu's d orbitals hold 9.66 electrons, and dxy + dx²−y² − (dxz + dyz)/2 − dz² is +0.13, with z along the axis of Vzz. These counts move charge from anions to cations, so they compare only between sites with like neighbours, and to about 0.03 electron. A positive imbalance makes Vzz more positive, but uneven p orbitals, which aren't counted, often outweigh it.", "At Na, Se1 and Se2, a coarser mesh of k-points may change the gradient by up to a quarter, or by 0.04 × 10²¹ V/m² where it is small.", "Where the asymmetry is near 1, Vzz's sign and axis say little."]}, "run_times": {"this_property": ["r²SCAN single point with electric field gradients, 2 runs (10 atoms): 29 s (864 k-points) and 52 s (1,800 k-points) on 16 vCPUs (Intel Xeon).", "r²SCAN single point (10 atoms, 384 k-points): 23 s on 16 vCPUs (Intel Xeon).", "Together these used 28 vCPU-minutes."]}}